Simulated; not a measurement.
{"formula": "RbVO2(SO4)·3H2O", "space_group": "P2_1", "property": "Seebeck coefficient against doping and temperature", "of": {"carriers": "electrons"}, "method": {"name": "Boltzmann equation at a constant relaxation time, on r²SCAN's bands with spin–orbit coupling", "program": "The DFT code and BoltzTraP2 26.3.1", "known_error": "In our only tests with gaps over 1 eV in r²SCAN, on three oxides and TiCoSb, whose gaps reach 2.2 eV, it fell short of all 14 measured coefficients, typically by a third. Our checks add no k-points between the lines that a note describes, so a value can occasionally be off by several times what they show, above all where many bands cross near an edge, as in a supercell."}, "notes": ["Each mass is that of one parabolic band with as many electrons and the same conductivity or Seebeck coefficient.", "While one sign of carrier conducts, the coefficient depends on how the relaxation time changes with energy, and not on its length. The second set of values has scattering in proportion to the density of states, which in doped crystals missed measurements by more, nearly always falling short, and sometimes had the wrong sign.", "Doping only moves the Fermi level in the static crystal's bands, which is crude at 10²¹ per cm³. Phonon drag and polarons are left out, and whether the crystal can be so doped or so heated isn't calculated.", "The remaining notes are on the crystal's structure and ground state.", "In a chromate or an alkali metal's vanadate, the gap in r²SCAN can be too wide, as four were by 15 to 23% in our tests."], "caution": "Some of these results are doubtful; see the notes after them.", "structure": {"cell": {"a": 6.217, "b": 9.854, "c": 6.709, "beta": 108.01}, "sites": [["Rb", "2a", 0.1933, -0.0026, 0.1858], ["V", "2a", 0.1196, 0.3441, 0.3781], ["H", "2a", 0.0259, 0.11, 0.6513], ["H", "2a", 0.191, 0.612, 0.2665], ["H", "2a", 0.2755, 0.5536, 0.6914], ["H", "2a", 0.3176, 0.4204, 0.8173], ["H", "2a", 0.3909, 0.688, 0.0752], ["H", "2a", 0.4663, 0.1974, 0.6925], ["S", "2a", 0.4182, 0.8482, 0.7333], ["O", "2a", 0.0427, 0.2898, 0.1408], ["O", "2a", 0.066, 0.5547, 0.2842], ["O", "2a", 0.1785, 0.2055, 0.5218], ["O", "2a", 0.1829, 0.8759, 0.589], ["O", "2a", 0.2202, 0.4607, 0.6883], ["O", "2a", 0.38, 0.7091, 0.2129], ["O", "2a", 0.4374, 0.3908, 0.3995], ["O", "2a", 0.4447, 0.7032, 0.7822], ["O", "2a", 0.4672, 0.9322, 0.9198]], "relaxed_in": "r²SCAN", "starting_structure": "a calculated one from the Materials Project"}, "values": {"net_doping_per_cm3": [1e+18, 1e+19, 1e+20, 1e+21], "seebeck_coefficient_microvolt_per_K": {"300 K": [-760, -562, -363, -165], "600 K": [-794, -595, -396, -192], "900 K": [-801, -602, -403, -198]}, "seebeck_coefficient_with_scattering_by_density_of_states_microvolt_per_K": {"300 K": [-759, -561, -364, -179], "600 K": [-807, -608, -410, -207], "900 K": [-811, -613, -414, -208]}, "seebeck_coefficient_by_axis_microvolt_per_K": {"best conducting": {"300 K": [-766, -567, -369, -170], "600 K": [-797, -598, -399, -195], "900 K": [-803, -604, -405, -200]}, "second": {"300 K": [-721, -522, -324, -119], "600 K": [-758, -559, -360, null], "900 K": [null, null, null, null]}, "third": {"300 K": [-691, -492, -293, -89], "600 K": [-729, -531, -332, -126], "900 K": [-751, -553, -354, -150]}}, "conductivity_over_relaxation_time_1e18_per_ohm_m_s": {"300 K": [0.0048, 0.048, 0.48, 4.7], "600 K": [0.0042, 0.042, 0.42, 4.1], "900 K": [0.0036, 0.036, 0.36, 3.4]}, "conductivity_over_relaxation_time_by_axis_1e18_per_ohm_m_s": {"best conducting": {"300 K": [0.013, 0.13, 1.3, 13], "600 K": [0.012, 0.12, 1.2, 11], "900 K": [0.01, 0.1, 1.0, 9.7]}, "second": {"300 K": [0.00089, 0.0089, 0.088, 0.73], "600 K": [0.00057, 0.0057, 0.056, null], "900 K": [null, null, null, null]}, "third": {"300 K": [0.00057, 0.0057, 0.055, 0.39], "600 K": [0.00029, 0.0029, 0.028, 0.22], "900 K": [0.00019, 0.0019, 0.018, 0.15]}}, "fermi_level_above_the_conduction_band_bottom_eV": {"300 K": [-0.17, -0.11, -0.05, 0.02], "600 K": [-0.39, -0.27, -0.15, -0.01], "900 K": [-0.61, -0.43, -0.25, -0.06]}, "conductivity_mass_in_electron_masses": {"300 K": [5.9, 5.9, 5.9, 6.0], "600 K": [6.7, 6.7, 6.7, 6.9], "900 K": [7.8, 7.8, 7.9, 8.2]}, "seebeck_mass_in_electron_masses": {"300 K": [7.9, 7.9, 7.8, 7.0], "600 K": [5.1, 5.1, 5.0, 4.5], "900 K": [3.6, 3.6, 3.6, 3.2]}, "highest_power_factor_over_relaxation_time_1e10_W_per_m_K2_s": {"300 K": 13, "600 K": 15, "900 K": 13}, "doping_at_that_power_factor_per_cm3": {"300 K": 9e+20, "600 K": 1e+21, "900 K": 1e+21}, "seebeck_coefficient_at_that_power_factor_microvolt_per_K": {"300 K": -178, "600 K": -192, "900 K": -198}, "gap_of_these_bands_eV": 3.3}, "ground_state": {"method": "r²SCAN", "program": "dft", "energy_above_hull_meV_per_atom": 4, "magnetic_order": "none"}, "notes_on_the_results": {"notes": ["The electrons are so heavy that they may hop rather than move in bands, which the calculation assumes.", "The bands have a gap of 3.30 eV, against a gap of 3.30 eV without spin–orbit coupling.", "Within 0.3 eV of their bottom, the conduction bands have minima at the zone-boundary point k = (0.5, 0, 0) (one valley) and at the zone-boundary point k = (0.5, 0.5, 0) (one valley, 0.02 eV higher). Here k is in the reciprocal axes of the conventional cell. Valleys with a barrier of under 15 meV between them count as one. Where two bands cross, the interpolation can make the crossing look like a valley.", "The sums count the calculated bands' states within 1.2 eV of the band edges, with BoltzTraP2's limit on the Fermi function's argument (fd._FD_XMAX) set to 60. For the second set, our script finds the mean squared velocity at each energy in bins of 0.005 meV, on up to eight randomly shifted k-meshes.", "BoltzTraP2 interpolated the bands from 504 k-points that symmetry leaves distinct, and misses further points near the edges by about 1 meV. The crystal's lattice planes lie up to 9.9 Å apart, so each k-point near a band edge was put on a line of 16 across the zone, at right angles to those planes. As a check, the sums were repeated with lines of half as many, and with a Fourier series that is smoother from one line to the next, each time with other random shifts. That changes the given tables of Seebeck coefficients and conductivities by 5% or less, with a coefficient's size taken as at least 86 μV/K and at most 500. Any that it changes by over 5%, or doesn't give, is null, as is an axis's coefficient wherever its conductivity is. So is any mass or power factor that rests on one, or itself changes by over 10%, or whose best doping isn't settled.", "The values without an axis are for grains of all orientations side by side. In so low a symmetry the axes are the conductivity's principal ones, which are found anew at each doping and temperature. It can conduct under 5% as well along the second and along the third as it does at best, so the coefficient there is of little use.", "The highest power factor is sought among the dopings of 10¹⁷ to 10²¹ per cm³ that give the coefficient the carriers' own sign, and leave the Fermi level within 0.5 eV of the gap. At 600 and 900 K it is still rising at one of those limits."]}, "run_times": {"this_property": ["r²SCAN+SOC single point with band energies, 2 runs (36 atoms, 24 k-points): 59 s (bands at 39 k-points) and 83 s (bands at 114 k-points) on 16 vCPUs (AMD EPYC).", "r²SCAN+SOC single point with band energies, 2 runs (36 atoms, 24 k-points): 3.8 min (bands at 199 k-points) and 5.7 min (bands at 198 k-points) on 16 vCPUs (Intel Xeon).", "BoltzTraP2, band interpolation and Boltzmann transport, 3 runs (36 atoms, 40 bands): from 33 s (280 irreducible k-points) to 45 s (504 irreducible k-points) on 4 vCPUs (AMD EPYC), summing to 2.0 min.", "BoltzTraP2, band interpolation and search for valleys (36 atoms, 40 bands, 113 irreducible k-points): 2 s on 4 vCPUs (AMD EPYC).", "Together these used 3.3 vCPU-hours."]}}